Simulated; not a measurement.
{"reaction": "[Pt(OH)₄(H₂O)₂] + NO₃⁻ + H⁺ ⇌ [Pt(NO₃)(OH)₃(H₂O)₂] + H₂O", "what": "Exchange of hydroxide, oxide or water for NO₃⁻, and a proton, to give Pt(IV) with 1 × nitrate, at a net charge of 0", "ligand": {"name": "nitrate", "as_a_neutral_molecule": "HNO₃", "SMILES_without_its_movable_protons,_and_with_its_donors_numbered": "[O-:1][N+]([O-:2])=[O:3]"}, "about": "An equilibrium in water at 25 °C and infinite dilution, of the sort that decides what wet etches, cleans and polishes dissolve and keep in solution. A complex here has one central atom, and is given in its lowest form found, with whatever number of bound waters that has. Ions and ligands are crossed to fill series, so many of these species would really precipitate, polymerise or react further, or form too slowly to be seen, and none of that is considered.", "series": ["Exchange of hydroxide, oxide or water for NO₃⁻, and a proton, to give M(IV) with 1 × nitrate, at a net charge of 0", "Exchange of hydroxide, oxide or water for L, with a charge of −1, and a proton, to give Pt(IV) with 1 × L, at a net charge of 0", "Exchange of hydroxide, oxide or water for NO₃⁻, and a proton, to give Pt(IV) with n × nitrate, at a net charge of 0", "Exchange of hydroxide, oxide or water for NO₃⁻, and a proton, to give Pt(IV) with 1 × nitrate, at a net charge of q"], "method": {"solvent": "There are two models of the water, both inside a continuum. The fuller one gives each solute 12 explicit outer waters, beyond any that are bound to its centre. The other has no outer waters. The continuum has no hydrogen bonds, and hydrates small or highly charged ions too weakly, so without outer waters a reaction that neutralises charge is often too favourable by many powers of ten.", "structures": "The learned potential OrbMol-v2, with a cheap continuum and corrections from DFT, searched the number of bound waters, the donors, the protons' places, the shape and the conformation. The lowest forms were then relaxed in B3LYP-D4 by PySCF, in C-PCM water with SMD's radii, with def2-SVP on H to F, def2-TZVP on heavier atoms (less the main groups' f functions), and diffuse functions on N, chalcogens and halogens. They were ranked by their free energy in ωB97M-V, the main method, less 8 kJ/mol for each bound water, which is our estimate of its gain from outer waters. The lowest was given outer waters, as were any close second and any likely form with one or two more bound waters, which may last only among outer ones. The lowest of those was then taken, by that method and the potential's vibrations, or by DFT's own where those were in doubt. It's used in every method. The model with no outer waters uses the form from which that cluster was begun, which needn't be its own lowest. Except under its clusters, a species is described below as it is with no outer waters.", "outer_waters": "The learned potential searched about 250 arrangements of the outer waters on that form, and B3LYP-D4 relaxed the whole of the likeliest cluster in which the solute keeps its protons and ligands. Its vibrations are from one-sided differences of DFT's forces, less the potential's estimate of their anharmonic error. A solute X has the chemical potential of X(H₂O)₁₂, less that of (H₂O)₁₂ at a twelfth of the liquid's concentration. One minimum so stands for the liquid's many arrangements. Bound waters may come off as it relaxes, which leaves more than 12 outer ones, and those further ones are subtracted at water's own chemical potential. The solute's conformation isn't searched again among the waters, so it may keep an inner hydrogen bond that they would really open. A free ligand, or an ion with only water's ligands, usually has the mean of two or three independent searches. Any CCSD(T) value with outer waters is ωB97M-V's, plus what CCSD(T) changes in the reaction without them, in which each proton is for this counted as H₃O⁺ less H₂O. There is none if a species has another form among the waters.", "free_energies": "All methods share the terms for nuclear motion: a rigid rotor with B3LYP-D4's unscaled harmonic vibrations, from differences of its forces, with Grimme's free-rotor entropy for modes under about 100 cm⁻¹. Small imaginary wavenumbers, which waters' nearly free turns often give, count as real. The terms include the spin's multiplicity and the symmetry number, which for a complex and its clusters is that of its donors on the nearest ideal polyhedron, halved if it's chiral and its ligand isn't. A linear complex has the whole molecule's, if that is larger. Other forms, conformers and orbital degeneracy aren't counted. Solutes are at 1 mol/L, and water is the pure liquid.", "energies": "Final energies are single points by PySCF, in the def2-TZVPD basis with density fitting, in SMD's continuum of water at 25 °C, with SMD18's radii for Br and I and at least 2 Å for each metal. Elements past Kr have def2's scalar-relativistic core potentials, and there is no other relativity, no spin–orbit coupling and no counterpoise correction. The second continuum is C-PCM, with 1.2 times the van der Waals radii (1.32 Å for H, and at least 2.4 Å for metals) and no surface tensions. The values in a vacuum are on the same structures. There most ions with two or more negative charges don't bind their last electrons, which only the basis holds in. CCSD(T) is a composite estimate of its basis limit in a vacuum, with ωB97M-V's solvation energy added: Hartree–Fock in quadruple zeta, MP2's correlation extrapolated from triple and quadruple zeta (both by PySCF), and Psi4's DLPNO-CCSD(T) less its local MP2 in triple zeta, with its normal cut-offs, but for a tight one on pairs and looser ones on triples. The bases are jun-cc-pV(n+d)Z for H, B to F and Al to Cl, cc-pwCVnZ for the d block, and aug-cc-pwCVnZ less its highest diffuse shell for the heavier p block, with core potentials from Cu on. The d block's outer cores and the heavier p block's d shells are correlated, and other cores are frozen. On 14 small reactions of ours, the local approximation was 0.014 eV (0.6% of their mean size) from canonical CCSD(T) on average, and at most 0.04 eV (3%), and bound every complex a little too weakly.", "water": "With outer waters, a water molecule's chemical potential is the step from (H₂O)₁₂ to (H₂O)₁₃, by the means of about 16 searches of each. Without them, it's that of one molecule in the continuum, at 55.34 mol/L.", "protons": "With outer waters, the proton's chemical potential is calculated, as the step from (H₂O)₁₂ to H⁺(H₂O)₁₂. Without them it isn't calculated: its hydration free energy is −1112.5 kJ/mol, which Tissandier and colleagues derived from measurements (as given by Kelly, Cramer and Truhlar, J. Phys. Chem. B 111, 408).", "properties": "Charges, spins and Wiberg's bond orders are of ωB97M-V's orbitals in SMD, in intrinsic atomic orbitals that are built on the free atoms' Hartree–Fock orbitals. The frontier levels are that calculation's too, where the lowest empty one is often a diffuse state, and the dipole is about the centre of mass.", "tests": "Of 464 species that were searched again with twice the starts, 13 came out over 14 kJ/mol lower with outer waters, which is 2.5 powers of ten in a constant, and 13 as much higher. The largest fall was 25 kJ/mol. Of 925 searches of outer waters on ions that had several, 1 ended over 25 kJ/mol above their middle one, or the lower of two. Such a stray is left out, but wouldn't be noticed in a complex with a ligand, which nearly always has only one. In 189 reactions with no outer waters, ωB97M-V/def2-QZVPPD was 2.9 kJ/mol from the main method on average (4.2% of their free energies' mean size). In 189 reactions with no outer waters, ωB97M-V by Psi4 was 0.9 kJ/mol from the main method on average (1.3% of their free energies' mean size).", "runs": "The runs below include those on rival forms, whose warnings needn't apply to the forms that are used."}, "results": [{"model": "with 12 outer waters", "equation": "[Pt(OH)₄(H₂O)₂] + NO₃⁻ + H⁺ ⇌ [Pt(NO₃)(OH)₃(H₂O)₂] + H₂O", "known_error": "We found too few measured constants of this sort to check it. As a rough guide, this is the check of our binding constants. Against 553 binding constants that were measured, or follow from measured constants, ωB97M-V's values with 12 outer waters were 2.5 powers of ten off on average (50% of their mean size), with a mean error of +1.8.", "scatter": "Independent searches of one solute's outer waters scatter by about 6 kJ/mol, which here is a standard deviation of about 1.3 in the value.", "log₁₀ K of exchange": {"ωB97M-V": 3.2, "PBE0-D3(BJ)": 2.4, "r²SCAN-D4": 2.6, "CCSD(T)": 4.4}, "agreement": "The 4 methods agree in sign, and span 2.0, or 63% of ωB97M-V's value. They share the structures and the model of the water, whose errors aren't in that spread."}, {"model": "with no outer waters", "equation": "[Pt(OH)₄(H₂O)₂] + NO₃⁻ + H⁺ ⇌ [Pt(NO₃)(OH)₃(H₂O)₂] + H₂O", "known_error": "We found too few measured constants of this sort to check it. As a rough guide, this is the check of our binding constants. Against 553 binding constants that were measured, or follow from measured constants, ωB97M-V's values with no outer waters were 9.3 powers of ten off on average (185% of their mean size), with a mean error of +9.3.", "log₁₀ K of exchange": {"ωB97M-V": 2.9, "PBE0-D3(BJ)": 5.3, "r²SCAN-D4": 5.5, "LC-ωPBE-D3(BJ)": 4.8, "CCSD(T)": 5.7}, "agreement": "The 5 methods agree in sign, and span 2.8, or 97% of ωB97M-V's value. They share the structures and the model of the water, whose errors aren't in that spread.", "in_another_continuum": {"ωB97M-V in C-PCM": 4.0}}], "free_energy's_parts_kJ_per_mol": {"ωB97M-V energy in a vacuum": -1420.4, "ωB97M-V SMD solvation": 224.9, "the protons' cited hydration": 1112.5, "B3LYP-D4 nuclear motion, with spin and symmetry": 66.2, "total with no outer waters": -16.8, "ωB97M-V change to the model with outer waters": -1.8, "total with 12 outer waters": -18.5}, "species": [{"species": "[Pt(OH)₄(H₂O)₂]", "spin": "singlet", "spins_tried": ["singlet"], "coordination_number": 6, "shape": "octahedral", "opposite_each_other": ["H₂O and OH", "H₂O and OH", "OH and OH"], "bonds_to_the_centre": [{"donor": "OH", "B3LYP-D4_lengths_Å": [1.96, 1.961, 2.013, 2.013], "ωB97M-V_bond_orders": [0.61, 0.61, 0.46, 0.46]}, {"donor": "H₂O", "B3LYP-D4_lengths_Å": [2.11, 2.11], "ωB97M-V_bond_orders": [0.27, 0.27]}], "ωB97M-V_charges_e": {"Pt": 1.73, "H₂O, on average": 0.2, "OH, on average": -0.53}, "most_positive_proton": {"on": "O", "ωB97M-V_charge_e": 0.446, "B3LYP-D4_bond_length_Å": 0.976}, "ωB97M-V_levels_eV": {"highest filled": -9.927, "lowest empty": 0.267}, "ωB97M-V_dipole_D": 5.08, "ωB97M-V_SMD_solvation_energy_kJ_per_mol": -150.3, "CCSD_T1_diagnostic": 0.0178, "B3LYP-D4_zero_point_energy_kJ_per_mol": 275.7, "symmetry_number": 2, "searched": {"relaxations by the learned potential": 264, "constitutions ranked by DFT": 6, "forms that DFT began to relax": 5}, "its_clusters_with_outer_waters": [{"hydrogen_bonds_given_to_the_outer_waters": 7, "hydrogen_bonds_taken_from_them": 9, "ωB97M-V_charge_on_them_e": -0.14, "B3LYP-D4_bonds_to_the_centre_Å": {"OH": [1.979, 1.993, 2.022, 2.022], "H₂O": [2.074, 2.089]}, "ωB97M-V_chemical_potential_less_that_with_no_outer_waters_kJ_per_mol": -37.2}, {"hydrogen_bonds_given_to_the_outer_waters": 7, "hydrogen_bonds_taken_from_them": 8, "ωB97M-V_charge_on_them_e": -0.11, "B3LYP-D4_bonds_to_the_centre_Å": {"OH": [1.987, 1.99, 2.021, 2.023], "H₂O": [2.07, 2.08]}, "ωB97M-V_chemical_potential_less_that_with_no_outer_waters_kJ_per_mol": -41.6}, {"hydrogen_bonds_given_to_the_outer_waters": 5, "hydrogen_bonds_taken_from_them": 8, "ωB97M-V_charge_on_them_e": -0.11, "B3LYP-D4_bonds_to_the_centre_Å": {"OH": [1.981, 1.986, 2.012, 2.028], "H₂O": [2.068, 2.076]}, "ωB97M-V_chemical_potential_less_that_with_no_outer_waters_kJ_per_mol": -37.9}]}, {"species": "NO₃⁻", "spin": "singlet", "ωB97M-V_most_negative_donor's_charge_e": -0.6, "ωB97M-V_levels_eV": {"highest filled": -9.76, "lowest empty": 1.329}, "ωB97M-V_dipole_D": 0.0, "ωB97M-V_SMD_solvation_energy_kJ_per_mol": -255.6, "CCSD_T1_diagnostic": 0.0188, "B3LYP-D4_zero_point_energy_kJ_per_mol": 36.6, "symmetry_number": 6, "searched": {"relaxations by the learned potential": 132, "constitutions ranked by DFT": 1, "forms that DFT began to relax": 1}, "its_clusters_with_outer_waters": [{"hydrogen_bonds_given_to_the_outer_waters": 0, "hydrogen_bonds_taken_from_them": 5, "ωB97M-V_charge_on_them_e": -0.22, "ωB97M-V_chemical_potential_less_that_with_no_outer_waters_kJ_per_mol": 8.0}, {"hydrogen_bonds_given_to_the_outer_waters": 0, "hydrogen_bonds_taken_from_them": 5, "ωB97M-V_charge_on_them_e": -0.22, "ωB97M-V_chemical_potential_less_that_with_no_outer_waters_kJ_per_mol": 6.3}, {"hydrogen_bonds_given_to_the_outer_waters": 0, "hydrogen_bonds_taken_from_them": 6, "ωB97M-V_charge_on_them_e": -0.24, "ωB97M-V_chemical_potential_less_that_with_no_outer_waters_kJ_per_mol": 8.5}]}, {"species": "[Pt(NO₃)(OH)₃(H₂O)₂]", "spin": "singlet", "spins_tried": ["singlet"], "coordination_number": 6, "shape": "octahedral", "opposite_each_other": ["H₂O and OH", "H₂O and OH", "O of NO₃ and OH"], "bonds_to_the_centre": [{"donor": "O of NO₃", "B3LYP-D4_lengths_Å": [2.09], "ωB97M-V_bond_orders": [0.3]}, {"donor": "OH", "B3LYP-D4_lengths_Å": [1.956, 1.956, 1.96], "ωB97M-V_bond_orders": [0.62, 0.62, 0.59]}, {"donor": "H₂O", "B3LYP-D4_lengths_Å": [2.111, 2.112], "ωB97M-V_bond_orders": [0.27, 0.27]}], "ωB97M-V_charges_e": {"Pt": 1.72, "NO₃": -0.71, "H₂O, on average": 0.2, "OH, on average": -0.47}, "most_positive_proton": {"on": "O", "ωB97M-V_charge_e": 0.45, "B3LYP-D4_bond_length_Å": 0.975}, "ωB97M-V_levels_eV": {"highest filled": -10.482, "lowest empty": -0.008}, "ωB97M-V_dipole_D": 11.73, "ωB97M-V_SMD_solvation_energy_kJ_per_mol": -150.1, "CCSD_T1_diagnostic": 0.0187, "B3LYP-D4_zero_point_energy_kJ_per_mol": 286.7, "symmetry_number": 1, "searched": {"relaxations by the learned potential": 176, "constitutions ranked by DFT": 10, "forms that DFT began to relax": 9}, "B3LYP-D4_harmonic_wavenumbers_cm⁻¹": "52 74 115 164 170 172 206 210 215 226 234 236 243 248 250 258 297 313 415 422 605 614 616 672 707 738 789 805 816 847 1035 1046 1050 1064 1309 1520 1572 1597 3655 3668 3734 3734 3735 3742 3746", "B3LYP-D4_atoms_Å": "Pt 0.000 0.000 0.000; O 0.716 1.333 -1.442; N 1.945 1.292 -1.879; O 2.716 0.432 -1.444; O 2.259 2.130 -2.711; O 0.883 -1.678 -0.928; O -0.780 -1.225 1.317; O -1.566 -0.188 -1.158; O -0.826 1.530 0.896; O 1.667 0.266 1.270; H 1.807 -1.468 -1.169; H 0.919 -2.445 -0.326; H -1.273 -0.659 1.935; H -2.154 -0.806 -0.691; H -1.679 1.660 0.448; H 1.672 -0.412 1.972; H 2.503 0.158 0.777", "its_clusters_with_outer_waters": [{"hydrogen_bonds_given_to_the_outer_waters": 6, "hydrogen_bonds_taken_from_them": 7, "ωB97M-V_charge_on_them_e": 0.02, "B3LYP-D4_bonds_to_the_centre_Å": {"O of NO₃": [2.081], "OH": [1.974, 1.984, 1.986], "H₂O": [2.05, 2.063]}, "ωB97M-V_chemical_potential_less_that_with_no_outer_waters_kJ_per_mol": -35.0}], "the_first_cluster's_B3LYP-D4_atoms_Å": "Pt 0.000 0.000 0.000; O 1.090 0.674 -1.639; N 1.704 -0.062 -2.515; O 1.681 -1.292 -2.438; O 2.299 0.539 -3.404; O 0.187 -2.024 -0.351; O -1.062 -0.541 1.574; O -1.633 0.001 -1.130; O -0.192 1.938 0.378; O 1.709 -0.028 1.131; H 0.744 -2.082 -1.159; H 0.713 -2.497 0.404; H -1.626 0.214 1.865; H -2.183 -0.751 -0.826; H -1.086 2.212 0.082; H 1.667 0.414 2.041; H 2.560 0.245 0.669; O 3.929 -2.391 0.365; H 4.006 -1.433 0.169; H 4.766 -2.626 0.793; O -1.160 -0.288 -3.805; H -1.693 0.400 -4.228; H -1.325 -0.172 -2.836; O -0.351 2.700 2.940; H -0.189 3.653 3.014; H -0.226 2.470 1.976; O 3.765 2.477 -1.710; H 3.356 2.058 -2.488; H 3.017 2.949 -1.263; O 1.687 3.706 -0.434; H 1.959 4.149 0.383; H 1.012 3.034 -0.152; O 1.535 -3.173 1.491; H 2.441 -2.865 1.243; H 1.276 -2.682 2.305; O -2.989 -2.085 0.367; H -3.858 -1.769 0.657; H -2.343 -1.621 0.953; O 0.395 -1.639 3.536; H -0.178 -2.102 4.165; H -0.211 -1.248 2.848; O 4.029 0.447 0.027; H 3.981 1.181 -0.650; H 4.656 0.756 0.699; O -2.759 1.489 2.490; H -2.032 2.047 2.852; H -3.338 1.276 3.238; O 1.593 0.876 3.567; H 1.143 0.053 3.855; H 0.888 1.564 3.512; O -2.998 2.212 -0.237; H -2.663 1.375 -0.641; H -3.106 1.989 0.710"}], "run_times": ["a search by a learned potential (OrbMol-v2, with a cheap continuum), with single points by B3LYP-D4 in C-PCM water in PySCF, 3 runs (3 to 15 atoms): 18 to 106 s each on 8 vCPUs (AMD EPYC).", "relaxation of the likeliest forms by B3LYP-D4 in C-PCM water, in PySCF, 2 runs (15 to 20 atoms): 292 to 614 s each on 8 vCPUs (AMD EPYC, Intel Xeon).", "a search by a learned potential (OrbMol-v2, with a cheap continuum), with single points and forces by B3LYP-D4 in C-PCM water in PySCF, 2 runs (15 to 20 atoms): 138 to 584 s each on 8 vCPUs (AMD EPYC).", "relaxation of the likeliest forms by B3LYP-D4 in C-PCM water, in PySCF, 2 runs (3 to 4 atoms): 17 to 21 s each on 4 vCPUs (AMD EPYC).", "vibrations by B3LYP-D4 in C-PCM water, in PySCF, 2 runs (3 to 4 atoms): 5 to 14 s each on 4 vCPUs (AMD EPYC, Intel Xeon).", "def2-TZVPD single points in PySCF, in four functionals in SMD water, and in ωB97M-V also in C-PCM and a vacuum, 10 runs (3 to 17 atoms): 11 to 773 s each on 4 vCPUs (AMD EPYC, Intel Xeon).", "vibrations by B3LYP-D4 in C-PCM water, in PySCF, 2 runs (15 to 17 atoms): 176 to 303 s each on 16 vCPUs (AMD EPYC).", "a search of outer waters by a learned potential (OrbMol-v2, with a cheap continuum), 7 runs (40 to 53 atoms): 462 to 1,160 s each on 32 vCPUs (AMD EPYC, Intel Xeon).", "relaxation with outer waters by B3LYP-D4 in C-PCM water, in PySCF, 7 runs (40 to 53 atoms): 320 to 1,039 s each on 16 vCPUs (AMD EPYC, Intel Xeon).", "vibrations with outer waters by B3LYP-D4 in C-PCM water, in PySCF, 11 runs (40 to 53 atoms): 1,091 to 2,748 s each on 32 vCPUs (AMD EPYC, Intel Xeon).", "def2-TZVPD single points in PySCF, in three functionals in SMD water, 3 runs (51 atoms): 1,020 to 1,348 s each on 16 vCPUs (AMD EPYC).", "def2-TZVPD single points in PySCF, in three functionals in SMD water, 3 runs (40 atoms): 1,095 to 1,129 s each on 8 vCPUs (Intel Xeon).", "def2-TZVPD single points in PySCF, in three functionals in SMD water (53 atoms): 794 s on 32 vCPUs (AMD EPYC)."]}